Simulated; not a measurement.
{"formula": "Ba2ZnO3", "space_group": "C2/c", "property": "band gap", "method": {"name": "HSE06, without phonons or spin–orbit coupling, but for the values that name the coupling", "program": "dft"}, "notes": ["HSE06's band edges were sought on its k-mesh, at points where the ground state's bands lie at or near their edges, and where its own levels pointed to a narrower gap. So a place that symmetry doesn't fix is usually taken from those bands, and is only rough.", "Coordinates of k are in the reciprocal axes of the conventional cell.", "The remaining notes are on the crystal's structure and ground state.", "A crystal with this formula and space group has been made, but this one began from another, predicted structure, and needn't have the same arrangement of atoms."], "values": {"band_gap_eV": 4.49, "gap_type": "indirect", "valence_top_at": "near k = (0, 0.25, 0)", "conduction_bottom_at": "Γ", "least_direct_gap_eV": 4.53, "least_direct_gap_at": "Γ", "band_gap_with_spin_orbit_eV": 4.49}, "structure": {"cell": {"a": 10.648, "b": 6.598, "c": 6.818, "beta": 112.9}, "sites": [["Ba", "8f", 0.1628, 0.1643, 0.1909], ["Zn", "4e", 0, 0.6003, 0.25], ["O", "4e", 0, 0.8922, 0.25], ["O", "8f", 0.1588, 0.4783, 0.447]], "relaxed_in": "r²SCAN", "starting_structure": "a calculated one from the Alexandria database"}, "ground_state": {"method": "r²SCAN", "program": "dft", "energy_above_hull_meV_per_atom": 48, "band_gap_eV": 3.52, "magnetic_order": "none"}, "notes_on_the_results": {"notes": ["At their nearest, the two edges' k-points lie 0.23 Å⁻¹ apart.", "Spin–orbit coupling doesn't change the gap in r²SCAN on this structure, and so is taken not to change HSE06's.", "The remaining notes are on the crystal's structure and ground state.", "The crystal lies 48 meV per atom above another structure of this formula, a measured one (COD 2002534) in space group C2/c too but with its atoms arranged differently."], "on_the_method": {"known_error": "In our tests on crystals other than halides to which it gave 4 to 6 eV, HSE06 missed 14 measured band gaps by 0.4 eV on average, nearly always too narrow, and 28 edges of absorption by as much, either way."}}, "run_times": {"this_property": ["HSE06 single point with band energies (12 atoms, 3×3×3 k-mesh, bands at 7 k-points): 15 s on 16 vCPUs (AMD EPYC).", "r²SCAN+SOC single point with band energies (12 atoms, 48 k-points, with a search for the band edges over many further k-points): 14 s on 16 vCPUs (AMD EPYC).", "Together these used 7.7 vCPU-minutes.", "Of these, the runs added for a study of the band edges with spin–orbit coupling (methods run: r²SCAN+SOC) used 3.7 vCPU-minutes.", "A calculation may also rest on runs that weren't added for it."]}}